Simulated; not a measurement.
{"formula": "RbAg2SbS4", "space_group": "P3_221", "property": "relaxed structure and ground state", "method": {"name": "LAK", "program": "VASP 6.6.1", "in_general": "The crystal is relaxed with density functional theory in VASP, a plane-wave PAW code, using LAK, a meta-GGA functional, with spin. DFT starts from a learned potential's guess (PET-MAD or PET-OMat) where that lies near the starting structure, and from the starting structure too where the guess goes far. A few collinear magnetic orders are tried wherever a moment survives, and the relaxation keeps the starting symmetry unless such an order lowers it. All this is at 0 K, for perfectly ordered crystals, without zero-point energy, spin–orbit coupling, a Hubbard U or long-range dispersion forces. VASP gives the energies, forces and stresses, and our own optimiser moves the atoms and the cell, with the stress corrected for the finite cutoff."}, "values": {"volume_Å3_per_atom": 28.26, "density_g_per_cm3": 4.05, "formation_energy_eV_per_atom": -0.579, "band_gap_eV": 1.34, "least_direct_gap_eV": 1.47, "magnetic_order": "none"}, "structure": {"cell": {"a": 6.79, "c": 16.986}, "sites": [["Rb", "3a", 0.4415, 0, "2/3"], ["Ag", "6c", 0.0962, 0.3845, 0.5724], ["Sb", "3b", 0.2758, 0, "1/6"], ["S", "6c", 0.0215, 0.4907, 0.9459], ["S", "6c", 0.0894, 0.7604, 0.507]], "relaxed_in": "LAK", "starting_structure": "a measured one from the Crystallography Open Database", "before_relaxation": {"space_group": "P3_221", "cell": {"a": 6.63, "c": 16.7}, "sites": [["Rb", "3a", 0.443, 0, "2/3"], ["Ag", "6c", 0.0979, 0.3807, 0.5705], ["Sb", "3b", 0.2782, 0, "1/6"], ["S", "6c", 0.0198, 0.4934, 0.9467], ["S", "6c", 0.0924, 0.7598, 0.5079]]}}, "measured": ["Measured at an unlisted temperature: a = 6.630 Å and c = 16.700 Å (Schimek et al., Journal of Solid State Chemistry, 1996; COD 1509707). The relaxed volume is 6.7% larger. In the measured cell, the relaxed fractional coordinates put every atom within 0.05 Å of its measured place."], "notes_on_the_results": {"notes": ["Relaxed RbAg₂SbS₄: space group P3_221, 24 atoms in the primitive cell, 28.26 Å³ per atom, 4.05 g/cm³", "Neighbours: Rb has 8 S at 3.44 to 3.56 Å. Ag has 4 S at 2.54 to 2.80 Å [AgS₄, with angles of 92 to 146°]. Sb has 4 S (2 at 2.36 and 2 at 2.37 Å) [SbS₄ tetrahedron]. S1 has 1 Sb at 2.36 Å, 2 Ag at 2.56 and 2.79 Å and 2 Rb at 3.52 and 3.56 Å. S2 has 1 Sb at 2.37 Å, 2 Ag at 2.54 and 2.80 Å and 2 Rb at 3.44 and 3.53 Å. The shortest Ag–Sb distance is 3.90 Å and Rb–Ag 3.97 Å.", "DFT ends in this structure both from the starting structure and from a learned potential's guess.", "Formation energy: −0.579 eV per atom, from bcc Rb (space group Im-3m), fcc Ag (space group Fm-3m), rhombohedral Sb (space group R-3m) and orthorhombic S₈ (space group Fddd).", "Magnetism: no moments survive from a start with parallel spins.", "Band gap (LAK): 1.34 eV, indirect, from A to Γ. At their nearest, the two edges' k-points lie 0.18 Å⁻¹ apart. The least direct gap is 1.47 eV, at a point near k = (0, 0, 0.17). Here k is in the reciprocal axes of the conventional cell."]}, "run_times": {"this_calculation": ["VASP, LAK single point, 2 runs (24 atoms, 9 k-points, spin-polarised, light settings): 16 min each on 4 vCPUs (AMD EPYC).", "VASP, LAK single point (24 atoms, 36 k-points): 12 min on 16 vCPUs (AMD EPYC).", "The learned potential PET-OMat, finite-difference Hessian to precondition DFT's relaxation, 2 runs (24 atoms): 14 to 17 s each on 4 vCPUs (AMD EPYC).", "VASP, LAK relaxation, 2 runs (24 atoms, 9 k-points): 22 min (10 steps) and 29 min (8 steps) on 16 vCPUs.", "VASP, LAK single point with band energies (24 atoms, 36 k-points, bands at 27 k-points): 27 min on 16 vCPUs (AMD EPYC).", "Together these used 26 vCPU-hours."]}}